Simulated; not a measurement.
{"formula": "SrCl2", "space_group": "Fm-3m", "property": "the optical frequencies, with the atoms that move in each", "method": {"name": "lattice dynamics at Γ, starting from the crystal as relaxed in PBE", "program": "our DFT code", "run_in": "PBE", "as_run": ["Our DFT code calculated the vibrations at Γ by perturbation theory in PBE, for the relaxed crystal."], "in_general": "The harmonic frequencies at the zone centre of the primitive cell are calculated in the ground state's own method and magnetic order, for a metal or an insulator. They leave out the longitudinal shift, anharmonicity and the rest of the zone, so they can't show that a crystal is stable. Against 15 or more crystals' measurements, r²SCAN's and HSE06's highest frequency was typically 2 or 3% off, more if soft. Our DFT code gives the force constants, or VASP the forces on displaced atoms, from which our own scripts take them. The scripts impose the crystal's symmetry and the acoustic sum rule, and find the modes."}, "notes": ["Our DFT code calculated the vibrations at Γ by perturbation theory in PBE, for the relaxed crystal."], "structure": {"cell": {"a": 7.041}, "sites": [["Sr", "4a", 0, 0, 0], ["Cl", "8c", 0.25, 0.25, 0.25]], "relaxed_in": "PBE", "starting_structure": "a measured one from the Crystallography Open Database"}, "values": {"lowest_optical_vibration_at_Γ_in_cm⁻¹": 126, "highest_vibration_at_Γ_without_the_longitudinal_shift_in_cm⁻¹": 171}, "notes_on_the_results": {"notes": ["Optical vibrations at Γ in cm⁻¹, each with the element that has the largest share of its kinetic energy: 126 (×3, 55% Cl), 171 (×3, 100% Cl). In a polar crystal these are the transverse frequencies.", "Each element's frequency in cm⁻¹, if one of its atoms moved in every primitive cell, all in step, with the other atoms held, as a root mean square over sites and directions: Sr 84 and Cl 138. The root mean square of all the frequencies at Γ, with the three acoustic ones as zero, is 123 cm⁻¹."]}, "run_times": {"this_calculation": ["Our DFT code, PBE DFPT Γ-point phonons with their ground state (3 atoms, 5×5×5 k-mesh): 3 s on 4 vCPUs (Intel Xeon)."]}}